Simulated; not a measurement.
{"formula": "La2Co2Sn", "space_group": "Cmmm", "property": "magnetocrystalline anisotropy and orbital moments", "method": {"name": "r²SCAN with spin–orbit coupling, in the projected form, by second variation, summed by tetrahedra", "program": "dft", "known_error": "On 20 ferromagnetic metals in our tests, given their measured structures and orders, it had the measured easy direction for 16 and the anisotropy constant within a factor of two for 10, but another order can reverse its sign. r²SCAN has no unique form for spins that can tilt. On 60 random magnets with small cells, in the DFT code but with smearing, older PAW data and coarser k-meshes, the spin–orbit part in its multicollinear form, which we trust less, differed from the projected form's by a median of 21%, and had the other sign for 6. In the projected form, second variation came within 10% of self-consistent runs for 56 of the 58 of those that had both."}, "notes": ["The anisotropy is for 0 K, and includes the dipolar energy. We haven't tested the orbital moments against measurements.", "The remaining notes are on the crystal's structure and ground state.", "r²SCAN puts the magnetic metals Cr, Fe and Co too low in energy beside many of their compounds, so one that has been made can seem unstable, most of all where that element is among its competing phases.", "r²SCAN can give a metal moments that are too large, or that the real one lacks, and can choose the wrong order."], "structure": {"cell": {"a": 3.92, "b": 14.19, "c": 4.271}, "sites": [["La", "4i", 0, 0.1313, 0], ["Co", "4j", 0, 0.2897, 0.5], ["Sn", "2c", 0.5, 0, 0.5]], "relaxed_in": "r²SCAN", "starting_structure": "a calculated one from the Alexandria database"}, "values": {"anisotropy_constant_MJ_per_m3": 1.2, "anisotropy_energy_meV_per_magnetic_atom": 0.45, "easy_axis": "a", "hard_axis": "b", "direction_is_clear_of_the_k_point_error": true, "orbital_moments_μB": {"spins along a": {"Co": 0.088}, "spins along c": {"Co": 0.078}}}, "ground_state": {"method": "r²SCAN", "program": "dft", "energy_above_hull_meV_per_atom": 135, "magnetic_order": "antiferromagnetic"}, "notes_on_the_results": {"notes": ["In the calculated order, spins are parallel out to 3.92 Å, and opposed in all of the Co–Co pairs at 4.27 Å and in all at 4.83 Å. The real crystal's pattern can be another.", "Spin–orbit coupling is added to the collinear state by second variation. In r²SCAN the spin moments within atomic spheres are Co ±1.64 μB.", "The easiest direction is a. Spins along c cost 0.45 meV per magnetic atom more, and along b, the hardest, 0.69. The barrier between the first two is K = 1.20 MJ/m³, to within about 0.02 from the k-points and how they are summed.", "In meV per magnetic atom, the energy along c less that along a is made of +0.395 from spin–orbit coupling in second variation with smearing, +0.017 from removing the smearing and +0.033 from the dipolar fields between the atoms (without a sample's shape). Half the change in each element's spin–orbit energy is La +0.075, Co +0.102, Sn +0.196. That splits what two elements cause together equally between them, and would add up to the first part if second order were exact.", "Orbital moments are means over a site's atoms, projected on orthogonalised (Löwdin) atomic orbitals, in second variation, and positive where parallel to the atom's spin.", "The dipolar part is summed over the spin density of the run without spin–orbit coupling. It leaves out each atom's field on itself, taking an atom to be all the points that lie nearest to it. With touching spheres as the atoms, it would be +0.04 meV per magnetic atom, in place of +0.03.", "In its projected form, r²SCAN sees the spin density only along the direction that is being tested, so a tilt of the spins away from that direction has no exchange field.", "The finest k-mesh has 1,800 points. The directions' energies are summed on it by tetrahedra, which have no smearing but converge more slowly with the k-mesh. The density, the spin and orbital moments and the elements' shares have a Gaussian smearing of 0.1 eV. The PAW data and the cutoff, of 561 eV, are the defaults of the DFT code."]}, "run_times": {"this_property": ["r²SCAN single point (10 atoms, 225 k-points, spin-polarised): 38 s on 4 vCPUs (Intel Xeon).", "NumPy and SciPy, dipolar sum over the spin density: 5 s on 4 vCPUs (Intel Xeon).", "r²SCAN single point with force-theorem magnetic anisotropy, continued from the converged state (10 atoms, 225 k-points, 1,800-point k-mesh for the non-self-consistent bands, spin-polarised): 7.9 min on 4 vCPUs (Intel Xeon).", "Together these used 35 vCPU-minutes."]}}